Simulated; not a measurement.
{"formula": "La3Cu2Ga7", "space_group": "R-3m", "property": "relaxed structure and formation energy", "method": {"name": "r²SCAN", "program": "dft", "known_error": "On alloys and other crystals with few anions or none in our tests, it missed measured formation enthalpies by 0.05 eV per atom and volumes by 1.5% on average. Its competing phases and elements may have used any of our builds. Put on one zero, their energies agreed within 0.13 meV per atom in nine of ten, but about one magnetic run in fifty ended in another state."}, "notes": ["A learned potential took the relaxation's first steps, and DFT finished it. No distortion of lower symmetry was looked for, except any that an order of spins or orbitals brings, so the crystal may be unstable against one.", "The hull is built from a list of measured and predicted phases of these elements, in the same method. Most of those were relaxed by a learned potential and then loosely by DFT, which in a few left the potential's cell as it was.", "In our tests the cohesive energies of 22 transition metals missed by 0.4 eV per atom on average, and a compound carries its elements' errors in proportion.", "The states at the Fermi level are averaged over about 0.1 eV.", "A label such as La1 counts that element's sites, in the structure's order.", "The formation energy is relative to double hcp La, fcc Cu and α-Ga.", "Our list of phases has no other structure of this formula, so none was compared."], "values": {"formation_energy_eV_per_atom": -0.562, "energy_above_hull_meV_per_atom": 104, "cohesive_energy_eV_per_atom": 3.85, "band_gap_eV": 0.0, "states_at_fermi_level_per_eV_per_atom": 0.4, "unenhanced_sommerfeld_coefficient_mJ_per_K2_per_mol_of_atoms": 0.94, "density_g_per_cm3": 7.34, "volume_Å3_per_atom": 19.47, "magnetic_order": "none", "dimensions_of_bonding": 3, "is_polar": false, "nearest_neighbours_Å": {"Cu–Ga": 2.52, "Ga–Ga": 2.7, "La–Cu": 3.23, "La–Ga": 3.27}, "neighbours": {"La1": "6 Cu at 3.23 Å, 12 Ga at 3.43 Å and 2 La at 3.68 Å", "La2": "12 Ga (6 at 3.27, 3 at 3.29 and 3 at 3.35 Å) and 4 La (3 at 3.47 and 1 at 3.68 Å)", "Cu": "6 Ga (3 at 2.52 and 3 at 2.62 Å), 3 La at 3.23 Å and 3 Cu at 3.23 Å", "Ga1": "6 Ga at 2.86 Å and 6 La at 3.29 Å [icosahedron]", "Ga2": "2 Cu at 2.52 and 2.62 Å, 5 Ga (2 at 2.70, 1 at 2.86 and 2 at 2.88 Å) and 5 La (2 at 3.27, 1 at 3.35 and 2 at 3.43 Å) [icosahedron]"}, "lowest_mixture_of_other_formulas": [{"formula": "LaGa2", "space_group": "P6/mmm", "share_of_atoms": 0.536, "formation_energy_eV_per_atom": -0.819, "structure_is_from": "the Materials Project"}, {"formula": "LaCuGa3", "space_group": "I4mm", "share_of_atoms": 0.298, "formation_energy_eV_per_atom": -0.608}, {"formula": "LaCu9Ga4", "space_group": "I4/mcm", "share_of_atoms": 0.167, "formation_energy_eV_per_atom": -0.272, "structure_is_by_analogy": true}], "energy_above_that_mixture_meV_per_atom": 104}, "structure": {"cell": {"a": 5.588, "c": 25.916}, "sites": [["La", "3a", 0, 0, 0], ["La", "6c", 0, 0, 0.1422], ["Cu", "6c", 0, 0, 0.3374], ["Ga", "3b", 0, 0, 0.5], ["Ga", "18h", 0.1613, 0.8387, 0.2563]], "relaxed_in": "r²SCAN", "before_relaxation": {"source": "a calculated one from the Alexandria database", "space_group": "R-3m", "cell": {"a": 5.631, "c": 26.046}, "sites": [["La", "3a", 0, 0, 0], ["La", "6c", 0, 0, 0.1417], ["Cu", "6c", 0, 0, 0.3369], ["Ga", "3b", 0, 0, 0.5], ["Ga", "18h", 0.1615, 0.8385, 0.2557]]}}, "notes_on_the_results": {"notes": ["No lower state came from starting with parallel or opposed spins."]}, "run_times": {"relaxation_and_ground_state": ["The learned potential PET-MAD, first guess at the structure, which DFT may not use (12 atoms): 12 s on 4 vCPUs (AMD EPYC).", "r²SCAN single point, 9 runs (12 atoms): from 11 s (200 k-points, light settings) to 39 s (196 k-points, spin-polarised, light settings) on 4 vCPUs (Intel Xeon), summing to 4.2 min.", "r²SCAN single point, 3 runs (24 atoms, spin-polarised, light settings): from 21 s (100 k-points) to 44 s (98 k-points) on 16 vCPUs, summing to 92 s.", "r²SCAN relaxation, 2 runs (12 atoms): 9 s (196 k-points, 6 steps) and 27 s (392 k-points, 5 steps) on 16 vCPUs.", "r²SCAN single point with band energies (12 atoms, 196 k-points, bands at 98 k-points): 20 s on 16 vCPUs (Intel Xeon).", "Together these used 57 vCPU-minutes."]}}